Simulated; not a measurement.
{"formula": "Pr2BiN", "space_group": "P4/nmm", "property": "Seebeck coefficient against doping and temperature", "of": {"carriers": "holes"}, "method": {"name": "Boltzmann equation at a constant relaxation time, on r²SCAN's bands with spin–orbit coupling and without rVV10", "program": "VASP 6.6.1 and BoltzTraP2 26.3.1", "known_error": "In our tests on six undoped semimetals at 300 K, it had the wrong sign in four, and missed the measured coefficients by 9 to 177 μV/K. In later tests with our DFT code on ScAs and WSi₂, whose bands overlap by over 1 eV, it had the right signs, and missed their small coefficients by up to 7 μV/K. Our only test on a doped crystal whose bands overlap by over 0.1 eV in r²SCAN was Cu₃SbSe₄, which is really a semiconductor, and there it missed measured coefficients by up to 340 μV/K."}, "notes": ["The bands are VASP's, with its own PAW files, since our DFT code can't give spin–orbit coupling with the PAW files that we made to hold 4f in the core. So their gap without the coupling can differ from the ground state's.", "BoltzTraP2 interpolated the bands from 590 k-points that symmetry leaves distinct, and misses further points near the edges by about 1 meV.", "Each mass is that of one parabolic band with as many holes and the same conductivity or Seebeck coefficient. Those are of the holes alone, and count the undoped crystal's own among them.", "The values without an axis are for grains of all orientations side by side.", "While one sign of carrier conducts, the coefficient depends on how the relaxation time changes with energy, and not on its length. The second set of values has scattering in proportion to the density of states, which in doped crystals missed measurements by more, nearly always falling short, and sometimes had the wrong sign. Among undoped semimetals it had the measured sign in CoSi, NbP, NbAs, TaAs and ScAs, but on r²SCAN's bands not in Fe₂VAl.", "Doping only moves the Fermi level in the static crystal's bands, which is crude at 10²¹ per cm³. Phonon drag and polarons are left out, and whether the crystal can be so doped or so heated isn't calculated.", "The remaining notes are on the crystal's structure and ground state.", "Pr is calculated as trivalent, with its 4f electrons held in the core, so their moment and levels are left out. Its PAW file is pslibrary's, regenerated with an added f projector that was set by agreement with VASP.", "The ground state's values with spin–orbit coupling are our DFT code's without it, plus the changes that VASP finds in r²SCAN, since our DFT code can't add it with our PAW files that hold 4f electrons in the core."], "caution": "Some of these results are doubtful; see the notes after them.", "values": {"net_doping_per_cm3": [1e+18, 1e+19, 1e+20, 1e+21], "seebeck_coefficient_microvolt_per_K": {"300 K": [7, 7, 9, 26], "600 K": [1, 2, 10, 49], "900 K": [-6, -5, 6, 66]}, "seebeck_coefficient_with_scattering_by_density_of_states_microvolt_per_K": {"300 K": [-7, -6, 6, 8], "600 K": [-7, -6, 2, 17], "900 K": [-9, -8, -2, 23]}, "seebeck_coefficient_by_axis_microvolt_per_K": {"a": {"300 K": [-20, -21, -23, 32], "600 K": [-45, -45, -40, 53], "900 K": [-64, -63, -55, 62]}, "c": {"300 K": [64, 64, 63, 22], "600 K": [89, 89, 88, 46], "900 K": [103, 103, 102, 69]}}, "conductivity_over_relaxation_time_1e18_per_ohm_m_s": {"300 K": [26, 27, 27, 45], "600 K": [29, 29, 29, 46], "900 K": [34, 34, 34, 49]}, "conductivity_over_relaxation_time_by_axis_1e18_per_ohm_m_s": {"a": {"300 K": [27, 27, 25, 23], "600 K": [28, 28, 26, 26], "900 K": [33, 32, 31, 31]}, "c": {"300 K": [26, 26, 31, 90], "600 K": [30, 31, 35, 87], "900 K": [35, 36, 39, 84]}}, "undoped_seebeck_coefficient_microvolt_per_K": {"300 K": 7, "600 K": 1, "900 K": -6}, "undoped_seebeck_coefficient_with_scattering_by_density_of_states_microvolt_per_K": {"300 K": -7, "600 K": -7, "900 K": -9}, "undoped_seebeck_coefficient_by_axis_microvolt_per_K": {"a": {"300 K": -20, "600 K": -45, "900 K": -64}, "c": {"300 K": 64, "600 K": 89, "900 K": 103}}, "undoped_conductivity_over_relaxation_time_1e18_per_ohm_m_s": {"300 K": 26, "600 K": 29, "900 K": 34}, "undoped_conductivity_over_relaxation_time_by_axis_1e18_per_ohm_m_s": {"a": {"300 K": 27, "600 K": 28, "900 K": 33}, "c": {"300 K": 26, "600 K": 30, "900 K": 35}}, "undoped_carriers_of_each_sign_per_cm3": {"300 K": 1.8e+20, "600 K": 2.3e+20, "900 K": 2.9e+20}, "fermi_level_below_the_valence_band_top_eV": {"300 K": [0.1, 0.11, 0.12, 0.32], "600 K": [0.1, 0.1, 0.12, 0.32], "900 K": [0.1, 0.1, 0.12, 0.31]}, "conductivity_mass_in_electron_masses": {"300 K": [0.4, 0.41, 0.46, 0.63], "600 K": [0.47, 0.48, 0.5, 0.64], "900 K": [0.53, 0.53, 0.55, 0.65]}, "seebeck_mass_in_electron_masses": {"300 K": [0.71, 0.71, 0.76, 0.94], "600 K": [0.82, 0.82, 0.84, 1.0], "900 K": [0.9, 0.9, 0.92, 1.1]}, "highest_power_factor_over_relaxation_time_1e10_W_per_m_K2_s": {"300 K": 3.0, "600 K": 11, "900 K": 21}, "doping_at_that_power_factor_per_cm3": {"300 K": 1e+21, "600 K": 1e+21, "900 K": 1e+21}, "seebeck_coefficient_at_that_power_factor_microvolt_per_K": {"300 K": 26, "600 K": 49, "900 K": 66}, "overlap_of_these_bands_eV": 0.29}, "structure": {"origin_choice": 2, "cell": {"a": 4.751, "c": 9.429}, "sites": [["Pr", "2a", 0.75, 0.25, 0], ["Pr", "2c", 0.25, 0.25, 0.3272], ["Bi", "2c", 0.25, 0.25, 0.6951], ["N", "2c", 0.25, 0.25, 0.0835]], "relaxed_in": "r²SCAN+rVV10", "starting_structure": "a calculated one from the Materials Project"}, "ground_state": {"method": "r²SCAN+rVV10", "program": "our DFT code", "energy_above_hull_meV_per_atom": 7, "magnetic_order_without_4f_moments": "none"}, "notes_on_the_results": {"notes": ["The undoped crystal's own electrons and holes change the coefficient by 10 μV/K or more up to 10²⁰ per cm³ at 300 K, up to 10²¹ at 600 K and up to 10²¹ at 900 K, and the second set's often at heavier doping and lower temperature too. Those values, of which some even have their sign reversed, hang on the overlap, and on giving electrons and holes the same relaxation time. r²SCAN can close a real gap. In our DFT code and without spin–orbit coupling, HSE06 gives these bands no gap.", "The bands have an overlap of 0.29 eV, against an overlap of 0.35 eV without spin–orbit coupling. A narrow gap or an overlap can change much with the method, and these results with it. The 4f electrons of Pr are held in the core. That leaves out their moments, which would scatter the carriers, and their levels, which may lie in the gap and trap them.", "Within 0.3 eV of their top, the valence bands have maxima at a point near k = (0.06, 0.05, 0) (4 valleys), at a point near k = (0.13, 0.13, 0) (4 valleys, 0.01 eV lower) and at Z (one valley, 0.18 eV lower). Here k is in the reciprocal axes of the conventional cell. Valleys with a barrier of under 15 meV between them count as one.", "If the real crystal has a gap, even HSE06 may leave it too narrow or closed, since the structure was relaxed without one, which can move the bonds that set it.", "The undoped values hang on the overlap, and the coefficient above all on the assumption that electrons and holes have the same relaxation time. At 300 and 600 K the two sets disagree even in its sign, so the bands alone don't settle it.", "The highest power factor is sought among the dopings of 10¹⁷ to 10²¹ per cm³ that give the coefficient the carriers' own sign, and leave the Fermi level within 0.5 eV of the overlap. At 300, 600 and 900 K it is still rising at one of those limits. At 300, 600 and 900 K its coefficient is under 100 μV/K in size, so the carriers' own conduction of heat would leave a poor thermoelectric.", "The remaining notes are on the crystal's structure and ground state.", "The ground state's bands, in r²SCAN+rVV10, touch or overlap only slightly, and that functional can close a real gap."]}, "run_times": {"this_property": ["VASP, r²SCAN single point, 2 runs (8 atoms): 52 s (32 k-points, light settings) and 3.3 min (216 k-points) on 4 vCPUs (Intel Xeon).", "VASP, r²SCAN single point with band energies (8 atoms, 192 k-points, bands at 293 k-points): 6.0 min on 16 vCPUs (Intel Xeon).", "VASP, r²SCAN+SOC single point with band energies, 4 runs (8 atoms, 216 k-points): from 11 min (bands at 30 k-points) to 47 min (bands at 239 k-points) on 16 vCPUs, summing to 2.1 h.", "BoltzTraP2, band interpolation and Boltzmann transport (8 atoms, 16 bands, 590 irreducible k-points): 18 s on 4 vCPUs (AMD EPYC).", "BoltzTraP2, band interpolation and search for valleys (8 atoms, 16 bands, 590 irreducible k-points): 15 s on 4 vCPUs (AMD EPYC).", "Together these used 36 vCPU-hours."]}}